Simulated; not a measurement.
{"step": "HCl* → Cl* + H*", "covered_by": "O*, 12 in the cell, or 10.8 a nm²", "face": "CoSi₂(111)", "about": "Part of a network of reactions for the thermal atomic layer deposition of CoSi2 on itself. The slab was cut from the crystal at rev-vdW-DF2's lattice (a = 5.349 Å), and is 10.7 Å thick, with its lowest 50% of atoms held and Si outermost. In rev-vdW-DF2 it had the lowest surface energy of 18 endings of 9 low-index faces that aren't polar, each in its smallest cell, at chemical potentials midway between those of the film's equilibria with its two neighbouring solids. In rev-vdW-DF2's tests of this slab with Cl, CO and an adatom, a finer k-mesh than the energies' moved an energy of adsorption by up to 0.02 eV (1.6%), a wider cell (where the site was the same) by 0.01 eV (1.2%), and more held layers by 0.09 eV (7.5%), where the percentages are of those energies' mean size.", "method": "Plane-wave PAW DFT in our DFT code. rev-vdW-DF2 made the structures and vibrations, from starts that learned potentials proposed, and r²SCAN+rVV10, optB88-vdW and RPBE are single points on those structures. optB88-vdW is close kin to rev-vdW-DF2, so their agreement shows little. RPBE has no dispersion, so it binds large fragments too weakly, to the slab and to each other. A star marks what is adsorbed. Energies are electronic, with no zero-point energy unless they say so. PET-MAD ran with D3 dispersion. The slab is Co36Si72, with its lowest 54 atoms held, in a cell of 1.12 nm² by 27.5 Å, with a dipole correction. Its k-mesh is 2×2 shifted for structures and 3×3 shifted for energies, which are extrapolated from a Gaussian smearing of 0.2 eV. Each energy had a search for lower electronic states. rev-vdW-DF2's also tested for a magnet, and the other methods have spin only where it found one. In a bond or a structure the slab's atoms are marked (s) and the layer's (l), and z is from the slab's highest atom under the layer alone. Atoms count as bonded within 1.22 times the sum of their covalent radii plus 0.1 Å, and hollows of different stacking aren't told apart. Wavenumbers are with the slab held still, so by the reduced mass the stretch of a bond to one of its atoms is too low, by up to about half where that atom is much the lighter. The layer is held still too, so the stretch of a heavy atom's bond to one of its light atoms can be several times too low. The layer's copies are spectators, and whatever the equation names is added to them. Every structure has that same count, which stay whole on the slab but are arranged anew, and its energy is taken against the layer alone, as its own search arranged it, which needn't be the lowest way. What is added can squeeze the spectators into the rest of a small cell, which can cost more than on a wide face at this coverage. Only a metal atom that is added, bare or in a complex, may bond to spectators, and not if one of its ligands is their like. Any other bond to one counts as another species, and so as another step. Whether such a layer would form, or last at a process's temperature, isn't tested here. Each reactant and product is at its lowest found, in a cell of its own with the whole layer.", "the_layer_alone_in_rev-vdW-DF2": {"copies_by_their_bonds": {"O to 1 Co and 1 Si": 4, "O to 2 Si": 4, "O to 2 Co and 1 Si": 2, "O to 1 Co and 2 Si": 2}, "copies_under_a_slab_atom": 1, "it_rebuilds_the_face": "It moves atoms of the slab by up to about 1.7 Å."}, "search": "The learned potential PET-MAD began 18 scans and 40 guesses with the bonds half made, tried tops in 96 further arrangements of the spectators, and refined the lowest. DFT tried 2 of its lowest paths, and a lower one may exist. Moves between sites, of the spectators too, are taken to be faster than the step.", "known_errors": ["Against 15 barriers of small molecules on Ru, Rh, Ir and NiAl, derived from measurements (three are those of functionals that match molecular beams, one of them RPBE), the mean absolute error was 0.41 eV (46% of the mean size) in rev-vdW-DF2, 0.50 (55%) in r²SCAN+rVV10, 0.35 (39%) in optB88-vdW and 0.16 (18%) in RPBE. On average rev-vdW-DF2 put the 7 from the gas 0.56 eV (77%) too low, the 5 splittings on the surface 0.29 eV (31%) too low and the 3 recombinations 0.28 eV (22%) too high. In rev-vdW-DF2, 29 differences between them of over 0.2 eV (0.87 on average) were 58% off, and 86% had the right sign. So rev-vdW-DF2 missed our pass mark (0.2 eV and 25%, with differences under 50% off and 85% right in sign). RPBE met it. Trends between faces are barely tested. No measured case had a halogen, a precursor or a large ligand, or was on Mo or a silicide.", "That check is of clean faces. Among spectators only two values were checked, water's binding among O on Ru and CO's barrier to burning among O on Rh (with 0.44 of a layer, against the measured 0.5), and the mean absolute error was 0.18 eV (20% of the mean size) in rev-vdW-DF2, 0.33 (37%) in r²SCAN+rVV10, 0.18 (21%) in optB88-vdW and 0.27 (30%) in RPBE. These are too few for a pass.", "A lower arrangement may exist. A fragment that is no step's reactant has seldom had such a start.", "Of 161 random states and tops on covered faces, a search twice as long from another seed found one lower by over 0.1 eV for 29 (18%), by 1.12 eV at most, and only a higher one for 25. It found one for 1 of the 2 that had none.", "In 14 random cases with no spin in the narrower cells, VASP's r²SCAN+rVV10 gave the saddles' heights over their two ends within 0.008 eV of this program's on average (1.0% of their mean size), and 0.04 eV at worst."], "outcome": "On the lowest proposed path DFT couldn't converge this step's saddle, so the barrier is only an estimate, which may be too high or too low. The top is no stationary point: DFT relaxed it with its reacting coordinates held where PET-MAD's path was highest, and with springs on any other bond within the adsorbate that was about to part. ", "top_above_the_free_molecule_eV": {"clean": {"rev-vdW-DF2": 0.0, "r²SCAN+rVV10": 0.0, "optB88-vdW": 0.02, "RPBE": 0.37}}, "in_rev-vdW-DF2": {"apart": {"Cl*": "Cl to 1 Si"}, "at_the_top": {"bonds_to_the_slab_Å": {"Cl1–Si(s)": [2.52]}, "own_bonds_Å": {"Cl1–H2": 1.45}, "bader_charge_e": -0.15, "bader_charges_e": {"Cl1": -0.37, "H2": 0.22}, "work_function_eV": {"the_layer_alone": 5.54, "with_it": 5.61}, "wavenumbers_cm-1": "109i 81 118 419 705 970", "to_the_nearest_spectators_Å": ["Cl1–O(l) 2.96", "H2–O(l) 2.97", "Cl1–O(l) 3.51"], "structure_Å": "Cl1 0.00 0.00 1.27; H2 0.19 -0.86 0.12; Si(s) -0.08 2.10 -0.13; O(l) 1.62 2.20 0.12; O(l) 2.81 -2.07 -0.61; O(l) -0.75 3.37 0.62"}}, "notes": ["HCl* has no energy on this layer, as no state was found in which both stay whole, with no bond between them that would count as another species."], "notes_on_the_results": {"doubts": ["Cl*, with the layer, moves an atom of the slab by about 2.28 Å, so it doesn't simply lie on the face as that was cut.", "The top, with the layer, moves an atom of the slab by about 2.2 Å, so it doesn't simply lie on the face as that was cut."]}, "run_times": ["a search for a fragment's layers with the learned potential PET-MAD (126 atoms): 4,763 s on 16 vCPUs (AMD EPYC).", "anneals by molecular dynamics, and relaxations with a learned potential, and not DFT (120 atoms): 95 s on one shared H100.", "relaxations with a learned potential, and not DFT (120 atoms): 3 s on one shared H100.", "rev-vdW-DF2 relaxation of a slab in our DFT code, 5 runs (120 atoms): 89 to 260 s each on 16 vCPUs (AMD EPYC).", "rev-vdW-DF2 single point on a slab in our DFT code, with a search for lower electronic states, 6 runs (120 to 122 atoms): 34 to 1,328 s each on 16 vCPUs (AMD EPYC, Intel Xeon).", "a search for a fragment's poses with the learned potential PET-MAD (110 atoms): 267 s on 16 vCPUs (AMD EPYC).", "a search for a step's saddles with the learned potential PET-MAD, 2 runs (110 to 122 atoms): 2,189 to 3,114 s each on 16 vCPUs (AMD EPYC).", "a search for a fragment's poses among spectators with the learned potential PET-MAD (122 atoms): 1,527 s on 16 vCPUs (Intel Xeon).", "rev-vdW-DF2 search for a saddle and its ends in our DFT code, with the learned potential PET-MAD choosing the steps (122 atoms): 1,983 s on 16 vCPUs (AMD EPYC).", "r²SCAN+rVV10 single point on a slab in our DFT code, with a search for lower electronic states, 3 runs (120 to 122 atoms): 194 to 234 s each on 16 vCPUs (AMD EPYC).", "optB88-vdW single point on a slab in our DFT code, with a search for lower electronic states, 3 runs (120 to 122 atoms): 50 to 166 s each on 16 vCPUs (AMD EPYC, Intel Xeon).", "RPBE single point on a slab in our DFT code, with a search for lower electronic states, 3 runs (120 to 122 atoms): 54 to 62 s each on 16 vCPUs (AMD EPYC, Intel Xeon).", "rev-vdW-DF2 force constants of an adsorbate by finite differences in our DFT code (122 atoms): 249 s on 16 vCPUs (Intel Xeon)."]}